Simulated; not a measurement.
{"formula": "Fe3Rh2Pd", "space_group": "P4/mmm", "property": "orbital make-up of the electronic states", "method": {"name": "r²SCAN, with Löwdin's projections of the states", "program": "our DFT code", "known_error": "In our tests on 61 crystals, our DFT code and VASP agreed within 0.05 eV on a centre and 1 point on a share nine times in ten, but another choice of orbitals often changes a share by 10 to 60% of itself, and typically moves a centre by 0.1 eV, or by 0.3 for an early metal's d and 0.7 for a metal's p."}, "notes": ["Our DFT code projects the states on free atoms' orbitals, made orthogonal by Löwdin's method, and our own script averages over energy, so counts and shares are approximate.", "A shell's centre is the mean energy of the middle 80% of its filled states, over all its element's atoms, and its marks are the means around their 10% and 90% points. Its count includes its share of the bonds, so a formally empty shell has one too.", "Energies are from the Fermi level, and states are counted down to −12 eV. A shell may have gaps between its marks, so its centre is a mean and needn't be a level. Weight in a distant band can pull a mark far out, and the centre too.", "Densities of states are of both spins, and are converged to about 5%, except beside narrow peaks and in dips. Those at the Fermi level are averaged over about 0.1 eV, so beside a steep edge they take in its tail.", "The rest of the states lies in shells that aren't named, such as most elements' outer s, or in no orbital, as between the atoms. Most metals' empty p shells aren't projected on, so their neighbours' counts and shares take in part of that weight.", "The remaining notes are on the crystal's structure and ground state.", "r²SCAN puts the magnetic metals Cr, Fe and Co too low in energy beside many of their compounds, so one that has been made can seem unstable, most of all where that element is among its competing phases.", "r²SCAN can give a metal moments that are too large, or that the real one lacks, and can choose the wrong order."], "caution": "The crystal's structure or ground state is in some doubt; see the notes after the results.", "structure": {"cell": {"a": 2.877, "c": 9.876}, "sites": [["Fe", "1a", 0, 0, 0], ["Fe", "2g", 0, 0, 0.3237], ["Rh", "2h", 0.5, 0.5, 0.1605], ["Pd", "1d", 0.5, 0.5, 0.5]], "relaxed_in": "r²SCAN", "starting_structure": "a calculated one from the Alexandria database"}, "values": {"filled_shells": {"Fe 3d": {"electrons_per_atom": 6.4, "centre_eV": -3.82, "lower_mark_eV": -5.6, "upper_mark_eV": -1.3}, "Rh 4d": {"electrons_per_atom": 8.4, "centre_eV": -3.09, "lower_mark_eV": -5.5, "upper_mark_eV": -1.2}, "Pd 4d": {"electrons_per_atom": 9.4, "centre_eV": -3.61, "lower_mark_eV": -5.5, "upper_mark_eV": -1.9}}, "states_at_the_fermi_level_per_eV_per_atom": 0.65, "mean_states_per_eV_per_atom_in_ranges_from_the_fermi_level": {"−1.5 to 0 eV": 0.69, "−0.3 to 0 eV": 0.49, "0 to 0.3 eV": 1.0, "0 to 1.5 eV": 1.11}, "shares_at_the_fermi_level_percent": {"Fe 3d": 65, "Rh 4d": 14, "Pd 4d": 6, "the rest": 15}, "states_at_the_fermi_level_per_eV_per_atom_of_its_element": {"Fe 3d": 0.85, "Rh 4d": 0.28, "Pd 4d": 0.25}}, "ground_state": {"method": "r²SCAN", "program": "our DFT code", "energy_above_hull_meV_per_atom": 54, "magnetic_order": "ferromagnetic", "kind_of_order_is_decided_in_this_method": false}, "notes_on_the_results": {"notes": ["Within 1.5 eV of the Fermi level the density of states, per eV and atom and averaged over about 0.1 eV, is highest (1.40) at +1.30 eV. Within 1.5 eV of the Fermi level it is lowest (0.44) at −0.85 eV.", "The remaining notes are on the crystal's structure and ground state.", "The magnetic order is undecided, since the lowest states are too close to rank with confidence.", "The ground state leaves out spin–orbit coupling, which is strong on Rh, and can change or remove the moments, and with them the order and any gap."]}, "run_times": {"this_property": ["Our DFT code, r²SCAN single point with density of states (6 atoms, 576 k-points, 3,703-point k-mesh for the density of states, spin-polarised): 25 s on 16 vCPUs (AMD EPYC)."]}}